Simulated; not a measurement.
{"formula": "TlTaS3", "space_group": "Pnma", "property": "relaxed structure and ground state", "method": {"name": "MS2", "program": "VASP 6.6.1", "in_general": "The crystal is relaxed with density functional theory in VASP, a plane-wave PAW code, using MS2, a meta-GGA functional, with spin. DFT starts from a learned potential's guess (PET-MAD or PET-OMat) where that lies near the starting structure, and from the starting structure too where the guess goes far. A few collinear magnetic orders are tried wherever a moment survives, and the relaxation keeps the starting symmetry unless such an order lowers it. All this is at 0 K, for perfectly ordered crystals, without zero-point energy, spin–orbit coupling, a Hubbard U or long-range dispersion forces. VASP gives the energies, forces and stresses, and our own optimiser moves the atoms and the cell, with the stress corrected for the finite cutoff. In our tests, runs on one structure settled in states up to 0.17 eV per atom apart, and volumes were up to 8% too small.", "caveats": ["Spin–orbit coupling, which is left out, may narrow or close this gap. In our tests on 202 insulators with thallium, pooled over methods from PBE and r²SCAN to hybrids and G₀W₀, it took 0.15 eV off the gap in the median, and up to 1.0."]}, "structure": {"cell": {"a": 9.311, "b": 3.493, "c": 14.352}, "sites": [["Tl", "4c", 0.0194, 0.25, 0.1733], ["Ta", "4c", 0.3394, 0.25, 0.9307], ["S", "4c", 0.2489, 0.25, 0.7857], ["S", "4c", 0.3093, 0.25, 0.5002], ["S", "4c", 0.4773, 0.25, 0.0978]], "relaxed_in": "MS2", "starting_structure": "a measured one from the Crystallography Open Database", "before_relaxation": {"space_group": "Pnma", "cell": {"a": 9.228, "b": 3.503, "c": 14.209}, "sites": [["Tl", "4c", 0.0272, 0.25, 0.1708], ["Ta", "4c", 0.3393, 0.25, 0.9306], ["S", "4c", 0.2454, 0.25, 0.7854], ["S", "4c", 0.3105, 0.25, 0.5015], ["S", "4c", 0.4758, 0.25, 0.1]]}}, "values": {"volume_Å3_per_atom": 23.34, "density_g_per_cm3": 6.85, "formation_energy_eV_per_atom": -0.815, "band_gap_eV": 0.57, "least_direct_gap_eV": 0.59, "magnetic_order": "none"}, "measured": ["Measured at an unlisted temperature: a = 9.228 Å, b = 3.503 Å and c = 14.209 Å (Teske et al., Zeitschrift für anorganische und allgemeine Chemie 628, 1511, 2002; COD 1535386). The relaxed volume is 1.6% larger. In the measured cell, the relaxed fractional coordinates put every atom within 0.08 Å of its measured place."], "notes_on_the_results": {"notes": ["Relaxed TlTaS₃: space group Pnma, 20 atoms in the primitive cell, 23.34 Å³ per atom, 6.85 g/cm³", "Neighbours: Tl has 8 S at 3.10 to 3.43 Å and 2 Tl at 3.49 Å. Ta has 6 S at 2.25 to 2.72 Å [TaS₆ octahedron, uneven bonds, angles 80 to 100°]. S1 has 1 Ta at 2.25 Å and 4 Tl (2 at 3.10 and 2 at 3.21 Å). S2 has 2 Ta at 2.44 Å (91° apart) and 3 Tl (1 at 3.17 and 2 at 3.43 Å). S3 has 3 Ta (2 at 2.48 and 1 at 2.72 Å) and 1 Tl at 3.31 Å. The shortest Ta–Ta distance is 3.49 Å.", "Formation energy: −0.815 eV per atom, from hcp Tl (space group P6_3/mmc), bcc Ta (space group Im-3m) and orthorhombic S₈ (space group Fddd).", "Magnetism: no moments survive from a start with parallel spins.", "Band gap (MS2): 0.57 eV, indirect, from Γ to a point near k = (0.25, 0, 0). At their nearest, the two edges' k-points lie 0.17 Å⁻¹ apart. The least direct gap is 0.59 eV, at a point near k = (0.17, 0, 0). Spin–orbit coupling, which is left out, may narrow or close this gap. In our tests on 202 insulators with thallium, pooled over methods from PBE and r²SCAN to hybrids and G₀W₀, it took 0.15 eV off the gap in the median, and up to 1.0. Here k is in the reciprocal axes of the conventional cell."]}, "run_times": {"this_calculation": ["VASP, MS2 single point (20 atoms, 12 k-points, spin-polarised, light settings): 12 min on 4 vCPUs (AMD EPYC).", "VASP, MS2 single point (20 atoms, 64 k-points): 3.8 min on 16 vCPUs (Intel Xeon).", "The learned potential PET-OMat, finite-difference Hessian to precondition DFT's relaxation, 2 runs (20 atoms): 8 s each on 4 vCPUs.", "VASP, MS2 relaxation, 2 runs (20 atoms): 9.3 min (60 k-points, 3 steps) and 14 min (20 k-points, 6 steps) on 16 vCPUs.", "VASP, MS2 single point with band energies (20 atoms, 60 k-points, bands at 113 k-points): 25 min on 16 vCPUs (AMD EPYC).", "Together these used 15 vCPU-hours."]}}